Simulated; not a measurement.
{"formula": "Cr2Ni9As", "space_group": "P-1", "property": "magnetic ground state among collinear orders", "method": {"name": "r²SCAN", "program": "dft", "known_error": "On metals of V to Ni other than oxides and halides in our tests, it told rightly whether a magnet has a net moment or is an antiferromagnet in 82 of 96, made strong magnets' net moments 14% too large on average, and gave moments to 13 of 22 that have no magnetic order. Its competing phases and elements may have used any of our builds. Put on one zero, their energies agreed within 0.13 meV per atom in nine of ten, but about one magnetic run in fifty ended in another state."}, "notes": ["The moments are spins alone, and a site's is that within a sphere whose radius is about 0.4 of its atom's shortest bond.", "A label such as Ni1 counts that element's sites, in the structure's order.", "r²SCAN puts the magnetic metals Cr, Fe and Co too low in energy beside many of their compounds, so one that has been made can seem unstable, most of all where that element is among its competing phases.", "Plain r²SCAN's moments in the antiferromagnetic metals that we tested were about right where the measured ones are large, but 1 to 2 μB too high where those are about 2 μB or less. Plain r²SCAN also gives moments, small or large, to many metals that have no magnetic order."], "caution": "Some of these results are doubtful; see the notes after them.", "values": {"magnetic_order": "antiferromagnetic", "kind_of_order_is_decided_in_this_method": true, "net_moment_μB_per_formula_unit": 0.0, "site_moments_μB": {"Cr": [2.58, -2.58], "Ni1": [0.18, -0.18], "Ni2": [0.08, -0.08], "Ni3": [0.1, -0.1], "Ni4": [0.45, -0.45]}, "list_of_orders": [{"order": "the ground state's order (spins opposed in all of the Cr–Cr pairs at 2.63 Å, all at 3.41 Å and none at 5.06 Å)", "energy_meV_per_magnetic_atom": -80}, {"order": "spins opposed in all of the Cr–Cr pairs at 2.63 Å, none at 3.41 Å and all at 5.06 Å", "energy_meV_per_magnetic_atom": -73}, {"order": "spins opposed in all of the Cr–Cr pairs at 2.63 Å, none at 3.41 Å and none at 5.06 Å", "energy_meV_per_magnetic_atom": -63}, {"order": "spins opposed in all of the Cr–Cr pairs at 2.63 Å, all at 3.41 Å and all at 5.06 Å", "energy_meV_per_magnetic_atom": -47}, {"order": "parallel spins", "energy_meV_per_magnetic_atom": 0}]}, "structure": {"cell": {"a": 4.342, "b": 5.559, "c": 6.149, "alpha": 111.03, "beta": 91.09, "gamma": 104.47}, "sites": [["Cr", "2i", 0.4132, 0.7496, 0.9276], ["Ni", "1a", 0, 0, 0], ["Ni", "2i", 0.0878, 0.7507, 0.585], ["Ni", "2i", 0.1685, 0.5022, 0.1689], ["Ni", "2i", 0.2406, 0.2419, 0.7497], ["Ni", "2i", 0.3329, 1.0045, 0.3371], ["As", "1h", 0.5, 0.5, 0.5]], "relaxed_in": "r²SCAN", "starting_structure": "a calculated one from the Alexandria database"}, "ground_state": {"method": "r²SCAN", "program": "dft", "energy_above_hull_meV_per_atom": 85}, "notes_on_the_results": {"notes": ["By their coarse meshes of k-points, the list's energies can be several meV off.", "Spins are opposed in all of the Cr–Cr pairs at 2.50 Å and in all at 3.44 Å. The spins form (101) layers 1.0 to 2.2 Å apart, two up and two down.", "This is the lowest state found from 18 collinear starts. The list's distances and energies, per Cr, are from rougher runs with fewer k-points, on the structure relaxed from parallel spins. With the two compared states relaxed and with the full k-points, this state lies 106 meV per Cr below parallel spins. The list leaves out further states, from −18.4 up."]}}